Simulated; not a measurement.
{"formula": "Ba3La2Ge4", "space_group": "P2_1/c", "property": "electric field gradients and quadrupole couplings", "method": {"name": "r²SCAN", "program": "dft", "known_error": "In our tests on 74 crystals, 83 quadrupole couplings of various elements lay typically 10% from the measured ones, and within 25% four times in five, though small ones can be far off."}, "notes": ["The gradients are for atoms at rest. Vzz is the tensor's principal value of largest size. A coupling is the size of eQVzz/h, for the isotope's tabulated quadrupole moment Q (Stone, IAEA, INDC(NDS)-0833, 2021). A site's number counts its element's sites in the structure's order."], "caution": "Some of these results are doubtful; see the notes after them.", "structure": {"cell": {"a": 8.56, "b": 8.607, "c": 8.259, "beta": 106.06}, "sites": [["Ba", "2a", 0, 0, 0], ["Ba", "4e", 0.3049, 0.1812, 0.424], ["La", "4e", 0.2609, 0.6794, 0.2484], ["Ge", "4e", 0.0102, 0.606, 0.8938], ["Ge", "4e", 0.4286, 0.5385, 0.6177]], "relaxed_in": "r²SCAN", "starting_structure": "a guess, made by putting other elements into another crystal's structure, and relaxing or resizing it with learned potentials"}, "values": {"sites": {"Ba1": {"Vzz_1e21_V_per_m2": -4.34, "asymmetry": 0.05, "isotope": "137Ba", "quadrupole_coupling_size_MHz": 24.8, "highest_NQR_line_MHz": 12.4}, "Ba2": {"Vzz_1e21_V_per_m2": 11.6, "asymmetry": 0.94, "isotope": "137Ba", "quadrupole_coupling_size_MHz": 66.4, "highest_NQR_line_MHz": 37.8}, "La": {"Vzz_1e21_V_per_m2": -8.3, "asymmetry": 0.13, "Vzz_axis": "towards a neighbouring Ge", "isotope": "139La", "quadrupole_coupling_size_MHz": 41.3, "highest_NQR_line_MHz": 8.84}, "Ge1": {"Vzz_1e21_V_per_m2": 10.3, "asymmetry": 0.44, "isotope": "73Ge", "quadrupole_coupling_size_MHz": 48.9, "highest_NQR_line_MHz": 8.02}, "Ge2": {"Vzz_1e21_V_per_m2": 12.0, "asymmetry": 0.21, "isotope": "73Ge", "quadrupole_coupling_size_MHz": 56.7, "highest_NQR_line_MHz": 9.42}}}, "ground_state": {"method": "r²SCAN", "program": "dft", "energy_above_hull_meV_per_atom": 0, "magnetic_order": "none"}, "notes_on_the_results": {"notes": ["Among the atoms of La, Vzz lies along 2 different directions.", "Where the asymmetry is near 1, Vzz's sign and axis say little.", "The remaining notes are on the crystal's structure and ground state.", "In r²SCAN, a gap as narrow as this crystal's is often half the real one, or less."]}, "run_times": {"this_property": ["r²SCAN single point with electric field gradients (18 atoms, 72 k-points): 14 s on 16 vCPUs (AMD EPYC)."]}}